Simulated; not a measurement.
{"formula": "(NO2)BF4", "space_group": "P2_1/c", "property": "band gap under pressure", "method": {"name": "r²SCAN+rVV10, from cells of slightly less and more volume with the shape and atoms relaxed, at 0 K", "program": "dft", "known_error": "In our tests of r²SCAN on nine mostly stiff crystals without moments, the gap's dE/d ln V was on average 1.0 eV from the measured one and its dE/dP 7 meV per GPa, though a soft crystal's error per GPa can be many times that."}, "notes": ["Its molecules, chains or layers are only weakly bound to one another, so the modulus, and any slope per GPa, is rough.", "The remaining notes are on the crystal's structure and ground state.", "In a crystal of molecules, the gap in r²SCAN+rVV10 was typically 35 to 45% narrower than by G₀W₀ in our tests."], "values": {"gap_slope_with_pressure_meV_per_GPa": 72.2, "gap_slope_with_log_volume_eV": -1.42, "least_direct_gap_slope_with_log_volume_eV": -1.41, "hydrostatic_bulk_modulus_GPa": 19.7}, "structure": {"cell": {"a": 6.394, "b": 6.735, "c": 8.971, "beta": 102.97}, "sites": [["B", "4e", 0.2343, 0.1907, 0.4931], ["N", "4e", 0.2695, 0.7235, 0.2679], ["O", "4e", 0.1717, 0.6591, 0.3443], ["O", "4e", 0.3689, 0.7126, 0.6921], ["F", "4e", 0.0443, 0.2062, 0.9321], ["F", "4e", 0.2149, 0.0911, 0.6265], ["F", "4e", 0.276, 0.0545, 0.3852], ["F", "4e", 0.4037, 0.1728, 0.0295]], "relaxed_in": "r²SCAN+rVV10", "starting_structure": "a measured one from the Crystallography Open Database"}, "ground_state": {"method": "r²SCAN+rVV10", "program": "dft", "energy_above_hull_meV_per_atom": 0, "band_gap_eV": 4.17, "magnetic_order": "none"}, "notes_on_the_results": {"notes": ["With 2% less and more volume (steps of 0.02 in ln V), and the shape and atoms relaxed, the pressure changes by +0.43 and −0.36 GPa, which is a bulk modulus of 19.7 GPa. Each 1% of volume changes a by 0.30%, b by 0.42% and c by 0.37%, and the angles too.", "The r²SCAN+rVV10 gap changes by +29 meV when squeezed and by −28 meV when stretched, so dE/d ln V is −1.42 eV and dE/dP is 72.2 meV per GPa.", "The gap stays direct, so the least direct gap has nearly the same slope."]}, "run_times": {"this_property": ["r²SCAN+rVV10 relaxation in a fixed cell, 7 runs (32 atoms, 96 k-points): from 14 s (1 step) to 47 s (4 steps) on 16 vCPUs, summing to 4.2 min.", "r²SCAN+rVV10 single point with band energies, 3 runs (32 atoms, 24 k-points): from 11 s (bands at 50 k-points) to 14 s (bands at 57 k-points) on 16 vCPUs (Intel Xeon), summing to 39 s.", "Together these used 77 vCPU-minutes."]}}